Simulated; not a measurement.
{"formula": "SrZnPH", "space_group": "P4/nmm", "property": "refractive index and optical absorption", "method": {"name": "r²SCAN by independent particles, moved to HSE06's gap, without excitons, local fields, phonons or spin–orbit coupling", "program": "dft", "known_error": "In our tests on 54 crystals with direct gaps over 1.2 eV, it missed the refractive index measured below the gap by 3% on average, while Abbe numbers were about a quarter too high, and absorption near the edge was often only half the measured."}, "notes": ["The onsets share the error of HSE06's gap. In our tests on 150 semiconductors to which it gave 1 to 4 eV, HSE06 missed the measured gap by 0.3 eV on average, and was up to about 1 eV too narrow in ionic ones.", "The remaining notes are on the crystal's structure and ground state.", "The gap in r²SCAN is typically 20 to 30% too narrow, by our tests."], "caution": "Some of these results are doubtful; see the notes after them.", "values": {"refractive_index_at_long_wavelengths": 2.69, "electronic_permittivity": 7.25, "refractive_index_at_589_nm": 2.93, "refractive_index_at_589_nm_by_polarisation": {"across c": 2.97, "along c": 2.85}, "birefringence_at_long_wavelengths": 0.095, "birefringence_at_589_nm": 0.115, "abbe_number": null, "onset_of_direct_absorption_at_1_per_μm_eV": 2.89, "onset_above_band_gap_eV": 1.28, "onset_of_direct_absorption_at_10_per_μm_eV": 3.46, "direct_absorption_at_589_nm_per_μm": 0.19, "efficiency_of_an_ideal_solar_cell_0.5_μm_thick_by_direct_absorption_percent": 7.2}, "structure": {"origin_choice": 2, "cell": {"a": 4.009, "c": 8.894}, "sites": [["Sr", "2c", 0.25, 0.25, 0.3408], ["Zn", "2a", 0.75, 0.25, 0], ["P", "2c", 0.25, 0.25, 0.8367], ["H", "2b", 0.75, 0.25, 0.5]], "relaxed_in": "r²SCAN", "starting_structure": "a calculated one, made by putting other elements into a structure from the Materials Project or the Crystallography Open Database and relaxing it with the learned potential PET-OMat"}, "ground_state": {"method": "r²SCAN", "program": "dft", "energy_above_hull_meV_per_atom": 48, "magnetic_order": "none"}, "notes_on_the_results": {"notes": ["Every transition is moved up by 0.49 eV, which makes the least direct gap 1.61 eV, as in HSE06. That is also its band gap.", "The transition across r²SCAN's least direct gap, at Z, is forbidden or nearly so: its Kane energy 2|p|²/m is under 0.01 eV. The first transition at that point whose mean Kane energy is 1 eV or more lies 1.66 eV higher.", "Direct absorption that is under 1 per μm, but can still matter in a thick piece, begins at the least direct gap of 1.61 eV.", "Some polarisation reaches 1 per μm at 2.76 eV, and at 2.91 eV all of them do, a spread of 0.15 eV. By axis, it is first reached at 2.91 eV across c and 2.76 eV along c.", "Up to 9 eV, the mean ε₂, smoothed by 0.1 eV, has peaks of 16 at 4.4 eV and 15 at 5.3 eV.", "Light of 589 nm lies above the direct gap, so the index there is the real part of a complex one, which we haven't tested and which can change fast with the wavelength. The mean index rises by 0.2116 from 656 to 486 nm, for an Abbe number of 9.1, which doesn't count, since the crystal absorbs at or near those wavelengths.", "Sunlight (AM1.5G) offers 25.2 mA/cm² above the band gap of 1.61 eV, of which a film 500 nm thick on a mirror, with no reflection at its front, absorbs 6.1. With only the radiative loss of a perfect absorber with that gap, a film's efficiency would be 7.2%.", "The remaining notes are on the crystal's structure and ground state.", "The crystal lies 48 meV per atom above another structure of this formula, one from Alexandria in space group P6_3mc."]}, "run_times": {"this_property": ["HSE06 single point with band energies (8 atoms, 147 k-points, bands at 1 k-point): 13 s on 16 vCPUs (Intel Xeon).", "r²SCAN single point with independent-particle optics (8 atoms, 128 k-points, 67 bands, k·p interpolation between the k-points): 29 s on 4 vCPUs (Intel Xeon).", "r²SCAN single point with independent-particle optics (8 atoms, 128 k-points, 1 k-point for the optics, 22 empty bands): 11 s on 4 vCPUs (Intel Xeon).", "Together these used 6.1 vCPU-minutes."]}}